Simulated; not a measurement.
{"property": "core-level binding energies and their shifts (XPS)", "surface": "β-Si₃N₄(10-10) with 4.5 NH₂ and 4.5 NH per nm²", "species": "Hacac (acetylacetone (enol)), after a reaction on the surface. It is split into C5H7O2 (with no bond to the surface) and H (bonded to the surface's N). Within the adsorbate 1 O–H bond opened.", "structure_from": "r²SCAN+rVV10 in our DFT code relaxed it, after a search with a learned potential. That search was for the whole adsorbate and met this product on the way, so other products may lie lower, and the barrier to it wasn't calculated. In that functional it lies at -1.07 eV from the clean slab and the free adsorbate.", "series": ["Core levels of the products of the adsorption of Hacac on NHx-ended silicon nitride, changing its form and face"], "slab": "The slab was cut from the bulk crystal, with six planes of Si. Its lowest layers are held at the bulk's places, and their cut bonds are capped with H. Its top was annealed with the learned potential PET-MAD-S 1.6, and r²SCAN+rVV10 then chose among several forms. Here its cell has 36 Si, 54 N, 38 H, 5 C and 2 O in all, on 1.32 nm², which makes 0.76 of the added species per nm².", "definition": "A binding energy is the energy that takes one electron out of that atom's core shell, with the other electrons relaxed and the nuclei held, as in the main line of an X-ray photoelectron spectrum (XPS). It counts from the clean face's vacuum level, with the substrate's own lines held where they are on the clean face, as spectra are aligned in practice. A measured spectrum counts from the sample's Fermi level, and so lies several eV lower, so it's the distances between the lines here, the substrate's included, that compare with one. A shift is this line less the other, so that a positive one is a higher binding energy. Its initial-state part is the change in the depth of the shell's Kohn–Sham level without a hole, and its final-state part is the rest, which is negative where the hole is better screened. Satellites, multiplets and vibrations are left out.", "method": "Plane-wave PAW DFT in VASP 6.6.1, in r²SCAN, HSE06 and PBEsol, all on that one structure, with a cutoff of 450 eV, real-space projectors, Gaussian smearing of 0.05 eV, the Γ point, and the Coulomb kernel cut off across the vacuum. The PAW files are Si_GW, N_GW, H, C and O. Each energy is the difference of two self-consistent total energies, with and without the hole (ΔSCF). The hole is spherical and has no spin, and the rest of the core is frozen. The runs have no spin. The electron leaves the slab. Our own classical correction turns the thin slab, with a hole in every cell, into a thick solid with one hole. It treats the hole as a charge in a layered dielectric (after Komsa and Pasquarello, Phys. Rev. Lett. 110, 095505, 2013), whose permittivity is the slab's own answer to a field in r²SCAN. With a hole the bands' fillings are held, with few or no empty bands, so VASP's warnings of too few bands and of their order are expected. The energy is minimised until a step gains under 3 meV, or for at most 16 steps (twice, if those still gain over 30), in PBEsol from the ground state's orbitals, and then in each other functional from the last one's. That aims at the state which grows out of the ground state, though where the hole pulls an empty level down, electrons can drift into it. Charges are Bader's, from critic2, and count the hole's own. They're only a rough guide to a shift, since a hole makes its atom's basin swell, and the border between two atoms of one element moves easily. So a species' gain of Bader electrons overstates what the hole draws from the slab, most of all where its atom is bonded to the surface. A bond here is a distance within about 0.4 Å of the sum of two covalent radii.", "scale": "The calculation gives only differences, so each functional is made to match one measured line of each element, which no shift depends on: O 1s at 539.9 eV in H2O gas (as given by Ozaki et al., 2016); C 1s at 290.84 eV in CH4 gas (as given by Wang and Chong, 2025); N 1s at 405.52 eV in NH3 gas (as given by Jana and Herbert, 2023); Si 2p3/2 at 107.1 eV in SiH4 gas (our estimate from the 107.3 eV that Ozaki et al., 2016 give for Si 2p, which we take for the doublet's centre).", "known_errors": "Our lab check was on OH, water and small molecules on oxides, half of them on TiO₂. r²SCAN missed 14 measured shifts between two lines of one element in one sample by 0.30 eV on average, or 11% of their mean size (HSE06 by 0.31 eV and PBEsol by 0.29 eV), and by 1.1 at most, and had the right sign in 14 of the 14 of 0.2 eV or more. It missed 4 distances between lines of unlike elements by 0.34 eV on average, or 0.16% (HSE06 by 0.26 eV and PBEsol by 0.53 eV), and by 0.5 at most. That met our own marks. It had no case like this one, with such a species on this sort of substrate, so these values' errors may be larger. On the molecules by which we chose the PAW files, r²SCAN's shifts differed on average from those of all-electron PySCF, whose whole core relaxes, by 0.03 eV for O (2%; 8 molecules; 0.05 eV in the final-state part alone), 0.05 eV for C (1%; 10 molecules; 0.03 eV in the final-state part alone), 0.04 eV for N (1%; 8 molecules; 0.02 eV in the final-state part alone) and 0.18 eV for Si (7%; 6 molecules; 0.11 eV in the final-state part alone). In tests on a few insulators and semiconductors, a line moved by 0.03 eV on average and 0.16 at most with the holes twice as far apart, at the same coverage (21 holes, in PBEsol); by 0.03 eV on average and 0.10 at most with a thicker slab (9 holes, in PBEsol); by 0.01 eV on average and 0.08 at most with a finer k-mesh (15 holes, in PBEsol); by 0.03 eV on average and 0.13 at most with a cutoff of 600 eV and exact projectors (9 holes, in r²SCAN). Between our thin slabs of one compound, the distance of the substrate's own lines from each other varies by up to about 0.4 eV (0.7 in SrTiO₃). No shift of a surface species from a free molecule was checked against measurements, and such a one also has the error of the face's vacuum level. The lines are for this coverage, and include the field of the species in the other cells. In three PBEsol tests outside metals, a quarter of the coverage moved a line by 0.14 to 0.37 eV, or 14 to 27% of the species' change to the vacuum level. A line also depends on its structure: bonds 0.02 Å shorter moved one molecule's Hf 4f by 0.22 eV.", "substrate": {"about": "Its own lines are of a hole on one atom near the clean slab's middle, which is only 4 Å under its outermost atoms, moved by their initial-state shifts to the mean of that element's atoms there.", "binding_energy_eV": {"Si 2p3/2": {"r²SCAN": 105.57, "HSE06": 105.59, "PBEsol": 105.45}, "N 1s": {"r²SCAN": 401.35, "HSE06": 401.4, "PBEsol": 401.47}}, "electronic_permittivity_in_the_slab's_middle_in_r²SCAN": 3.7, "change_of_the_vacuum_level_from_the_clean_face's_in_r²SCAN_eV": -0.03}, "lines": [{"line": "O 1s", "atom": "O1", "which_is": "O in C5H7O2 (which has no bond to the surface), bonded to C", "atoms_like_it_with_itself": 2, "bond_lengths_ang": {"C": [1.25]}, "hydrogen_bonds": ["accepted from N, 2.25 Å from the H", "accepted from N, 2.03 Å from the H", "accepted from N, 2.03 Å from the H"], "height_over_the_clean_face's_outermost_heavy_atom_ang": 0.3, "binding_energy_eV": {"r²SCAN": 534.88, "HSE06": 534.78, "PBEsol": 534.98}, "shifts": [{"from": "free Hacac's O bonded to C", "eV": {"r²SCAN": -2.33, "HSE06": -2.41, "PBEsol": -2.35}, "initial-state_part_in_r²SCAN_eV": -1.08, "final-state_part_in_r²SCAN_eV": -1.25}], "in_r²SCAN": {"bader_charge_without_and_with_the_hole_e": [-1.23, -0.73], "species'_gain_of_bader_electrons_with_the_hole": 0.11, "range_of_the_like_atoms'_initial-state_shifts_from_this_one_eV": [0.0, 0.09], "correction_for_the_hole's_images_already_included_eV": 2.43}}, {"line": "C 1s", "atom": "C2", "which_is": "C in C5H7O2 (which has no bond to the surface), bonded to O and 2 C", "atoms_like_it_with_itself": 2, "bond_lengths_ang": {"O": [1.25], "C": [1.42, 1.52]}, "height_over_the_clean_face's_outermost_heavy_atom_ang": 1.1, "binding_energy_eV": {"r²SCAN": 290.79, "HSE06": 290.97, "PBEsol": 290.77}, "shifts": [{"from": "free Hacac's C bonded to O and 2 C (the mean of 2 such atoms, at 292.87 eV in r²SCAN)", "eV": {"r²SCAN": -2.07, "HSE06": -2.08, "PBEsol": -2.09}, "initial-state_part_in_r²SCAN_eV": -0.92, "final-state_part_in_r²SCAN_eV": -1.15}], "in_r²SCAN": {"bader_charge_without_and_with_the_hole_e": [0.82, -0.3], "species'_gain_of_bader_electrons_with_the_hole": 0.13, "correction_for_the_hole's_images_already_included_eV": 2.47}}, {"line": "C 1s", "atom": "C3", "which_is": "C in C5H7O2 (which has no bond to the surface), bonded to H and 2 C", "atoms_like_it_with_itself": 1, "bond_lengths_ang": {"H": [1.08], "C": [1.41, 1.42]}, "height_over_the_clean_face's_outermost_heavy_atom_ang": 1.5, "binding_energy_eV": {"r²SCAN": 288.08, "HSE06": 288.06, "PBEsol": 288.19}, "shifts": [{"from": "free Hacac's C bonded to H and 2 C", "eV": {"r²SCAN": -2.06, "HSE06": -2.1, "PBEsol": -2.05}, "initial-state_part_in_r²SCAN_eV": -0.85, "final-state_part_in_r²SCAN_eV": -1.21}], "in_r²SCAN": {"bader_charge_without_and_with_the_hole_e": [0.01, -1.24], "species'_gain_of_bader_electrons_with_the_hole": 0.11, "correction_for_the_hole's_images_already_included_eV": 2.5}}, {"line": "C 1s", "atom": "C4", "which_is": "C in C5H7O2 (which has no bond to the surface), bonded to 3 H and C", "atoms_like_it_with_itself": 2, "bond_lengths_ang": {"H": [1.09, 1.09, 1.09], "C": [1.52]}, "height_over_the_clean_face's_outermost_heavy_atom_ang": 1.6, "binding_energy_eV": {"r²SCAN": 289.23, "HSE06": 289.27, "PBEsol": 289.21}, "shifts": [{"from": "free Hacac's C bonded to 3 H and C (the mean of 2 such atoms, at 291.05 eV in r²SCAN, which lie from 290.88 to 291.21)", "eV": {"r²SCAN": -1.81, "HSE06": -1.82, "PBEsol": -1.83}, "initial-state_part_in_r²SCAN_eV": -0.72, "final-state_part_in_r²SCAN_eV": -1.09}], "in_r²SCAN": {"bader_charge_without_and_with_the_hole_e": [-0.05, -1.14], "species'_gain_of_bader_electrons_with_the_hole": 0.08, "range_of_the_like_atoms'_initial-state_shifts_from_this_one_eV": [0.0, 0.07], "correction_for_the_hole's_images_already_included_eV": 2.55}}, {"line": "N 1s", "atom": "N5", "which_is": "surface N bonded to 3 H and Si", "atoms_like_it_with_itself": 1, "bond_lengths_ang": {"H": [1.03, 1.04, 1.05], "Si": [1.82]}, "hydrogen_bonds": ["donated to N, 1.82 Å from the H", "donated to N, 1.98 Å from the H", "donated to O, 1.72 Å from the H"], "height_over_the_clean_face's_outermost_heavy_atom_ang": 0.0, "binding_energy_eV": {"r²SCAN": 404.24, "HSE06": 404.3, "PBEsol": 404.14}, "shifts": [{"from": "the substrate's own line", "eV": {"r²SCAN": 2.89, "HSE06": 2.9, "PBEsol": 2.67}, "initial-state_part_in_r²SCAN_eV": 1.93, "final-state_part_in_r²SCAN_eV": 0.96}], "in_r²SCAN": {"bader_charge_without_and_with_the_hole_e": [-1.6, -1.54], "correction_for_the_hole's_images_already_included_eV": 2.28}}], "agreement_of_the_functionals": {"shifts_whose_sign_they_agree_on": 5, "shifts_whose_sign_they_disagree_on": 0, "their_mean_span": "0.08 eV, or 4% of the shifts' mean size"}, "clean_face's_top_atoms'_binding_energies_in_r²SCAN_eV": ["N bonded to 2 H and Si, 0.0 Å deep: 402.44", "N bonded to H and 2 Si, 2.2 Å deep: 401.51", "N bonded to 3 Si, 2.4 Å deep: 401.51"], "structure": {"about": "In Å, with z along the outward normal. The atoms with lines are numbered, and the rest of the species and the slab's nearest atoms follow.", "cell_ang": [[11.558, 0.0, 0.0], [-1.572, 11.451, 0.0], [0.0, 0.0, 21.0]], "atoms": ["O1 0.00 0.00 0.00", "C2 0.77 0.59 0.80", "C3 2.07 0.17 1.15", "C4 4.10 -1.30 1.30", "N5 0.13 -3.70 -0.35", "C 0.24 1.87 1.43", "C 2.70 -1.05 0.79", "O 2.20 -1.95 0.07", "H 0.97 2.38 2.06", "H -0.64 1.63 2.02", "H -0.08 2.55 0.64", "H 2.62 0.80 1.85", "H 4.76 -1.49 0.44", "H 4.51 -0.49 1.89", "H 4.09 -2.22 1.90", "H 0.46 -4.59 0.03", "H -0.82 -3.39 -0.05", "H 0.80 -2.95 -0.07", "Si 0.14 -3.74 -2.17", "H 3.25 -1.97 -1.64", "H 1.22 -0.22 -1.61", "H -1.48 -1.38 0.09", "H -0.58 1.39 -1.68", "H -7.46 1.27 -0.02", "H -5.07 0.23 0.11", "H 4.10 -8.67 0.00", "H 2.48 -6.49 0.08", "N -2.06 -2.10 -0.35", "N -0.44 -2.20 -2.58", "N 2.10 -5.64 -0.33", "H 2.61 -4.86 0.09", "N 1.76 -4.11 -2.58", "N -0.94 -4.96 -2.70", "N 1.38 -0.11 -2.61", "N -4.23 -0.16 -0.32", "N 3.58 -2.02 -2.60", "N 4.21 -7.73 -0.35", "N -6.58 1.65 -0.35", "N -0.82 1.80 -2.58"]}, "run_times": ["the ground state of a slab in VASP, in PBEsol and then r²SCAN and then HSE06, with its answer to a field (135 atoms): 824 s on 16 vCPUs (AMD EPYC).", "a core hole of a slab in VASP, in PBEsol and then r²SCAN and then HSE06, 5 runs (135 atoms): 393 to 615 s each on 16 vCPUs (AMD EPYC, Intel Xeon)."]}